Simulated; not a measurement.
{"formula": "MgAg6Ga2", "space_group": "C2/m", "property": "optical response and colour of a metal", "method": {"name": "r²SCAN", "program": "dft", "known_error": "In our tests on 21 metals, its reflectance near 633 nm missed the measured one by 4 percentage points in the median, but by 19 to 28 in copper, TiN and AuAl₂, and in an earlier test by 38 in VN."}, "notes": ["The spectrum is that of independent particles, without local fields or spin–orbit coupling. The free electrons' damping isn't calculated, but taken as 0.1 eV. The transitions between bands are smeared by 0.1 eV, and their lifetimes, which would smooth peaks and dips, are left out.", "A reflectance is a flat surface's at normal incidence, and the colour is that of its mirror reflection in daylight. They and ε are means over polarisations. The film is free-standing and has that mean ε, and the sunlight is AM1.5G. The sphere is far smaller than the wavelength, and a value for a range is a mean over photon energy.", "r²SCAN puts the filled d bands of Ag too high, so any transitions from them begin too low, in a true metal by some tenths of an eV.", "The lowest plasmon is taken as the first energy at which ε₁ rises through zero with an ε₂ under 2, or under 5 if that zero is sharp. The strongest peak of energy loss can lie far higher. Over 8 eV ε₁ often grazes zero, so the plasmon can be many eV wide, and another zero could have counted. Its energy hasn't been tested against measurement."], "structure": {"cell": {"a": 8.891, "b": 4.171, "c": 8.6, "beta": 105.53}, "sites": [["Mg", "2a", 0, 0, 0], ["Ag", "4i", 0.0016, 0, 0.6708], ["Ag", "4i", 0.3316, 0, 0.4441], ["Ag", "4i", 0.3347, 0, 0.1077], ["Ga", "4i", 0.3282, 0, 0.7688]], "relaxed_in": "r²SCAN", "starting_structure": "a calculated one from the Alexandria database"}, "values": {"unscreened_plasma_energy_of_free_electrons_eV": 7.31, "least_unscreened_plasma_energy_over_polarisations_eV": 7.05, "polarisation_of_plasmon_and_onset": "none, as they are those of the mean ε", "lowest_plasmon_eV": 9.15, "interband_onset_eV": null, "reflectance_percent": {"450 nm": 67, "550 nm": 71, "633 nm": 74, "650 nm": 75}, "permittivity_at_633_nm": {"ε1": -15, "ε2": 13}, "interband_ε2": {"0.5 eV": 83, "0.75 eV": 53, "1 eV": 27, "1.25 eV": 20, "1.5 eV": 16, "2 eV": 13, "3 eV": 7.9, "5 eV": 3.3}, "plasmonic_quality_−ε1/ε2_at_633_nm": 1.1, "colour_CIELAB": {"L*": 88, "a*": 0, "b*": 3, "C*": 3}, "sunlight_absorbed_by_an_opaque_piece_percent": 21, "daylight_through_a_10_nm_film_percent": 28, "width_of_hyperbolic_range_eV": 0.0, "absorption_of_a_small_sphere_in_water_um2_per_um3": {"400 to 700 nm": 18, "700 to 1350 nm": 2.6}, "mean_interband_ε2_from_800_to_2500_nm": 36}, "ground_state": {"method": "r²SCAN", "program": "dft", "energy_above_hull_meV_per_atom": 23, "magnetic_order": "none"}, "notes_on_the_results": {"notes": ["The free electrons' plasma energy is 7.31 eV (7.6 at 28° from a, 7.3 along b and 7.1 at 44° from c). With the transitions between bands, the lowest plasmon lies at 9.15 eV, where the mean ε₁ rises through zero and ε₂, with the free electrons' part, is 1.8.", "The mean ε₂ of the transitions between bands is already over 1 at 0.3 eV, the lowest energy that is looked at, so no onset is given. A clear window, in which it stays under 1 just above the plasmon, is looked for only where the plasmon lies under 5 eV.", "At 633 nm, by axis, ε is −20 + 13i at 3° from a, −13 + 13i along b and −13 + 15i nearly perpendicular to the ab plane. Depending on the polarisation, the reflectance runs from 69 to 80%, a contrast of 11 points.", "The absorption of a small sphere of it in water has no strong, clear peak between 0.5 and 5 eV, but rises to 137 μm² per μm³ by 5 eV. The sphere's plasmon needs ε₁ near −3.5 and a small ε₂."]}, "run_times": {"this_property": ["r²SCAN single point with independent-particle optics (9 atoms, 384 k-points, 192-point k-mesh for the optics, 123 bands, k·p interpolation between the k-points): 85 s on 4 vCPUs (AMD EPYC)."]}}